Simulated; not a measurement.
{"material": "CoBe12", "space_group": "I4/mmm (139)", "method": "Plane-wave PAW DFT in our DFT code, on a perfect, fully ordered crystal, which may really be disordered, or stable only at another pressure or temperature. The main method, r²SCAN, relaxed it at 0 K within its space group, and searched its primitive cell for a lower electronic or magnetic state. Its Fermi surface is in r²SCAN, PBEsol, LAK (the meta-GGA of Lebeda, Aschebrock and Kümmel) and HSE06, all from that structure and any moments, with no further search. Spin–orbit coupling is left out unless it's named. The interpolated bands were cut into sheets at a row of energies, for a thermal mean at 295 K, and Chambers's formula was summed over the electrons' semiclassical orbits on them, without magnetic breakdown. Except in any section on phonons, the scattering isn't calculated. Every state is assumed to have either the same mean free path λ or the same relaxation time, whose size then cancels from the weak-field Hall coefficient.", "definitions": "The Hall tensor R is that of E = (R B) × J, and is negative for electrons. Its mean is a third of its trace. The Hall density is 1/|eR|, from that mean, and counts the carriers only for a single round pocket. ρλ is the resistivity times an equal path, and its mean is that of the mean conductivity. The Hall mobility is the size of the mean R over the mean resistivity, so in an anisotropic metal it mixes directions. It's left out where the anisotropy is extreme, or puts it above the mobility for every choice of axes. The ballistic conductance is per area of the named plane. x lies along a, y in the plane of a and b, and z at right angles to both.", "tests": "Our tests, as shares of a Hall tensor's largest component (or of 0.5e-10 m³/C, if that is more), for assumed scattering: in the main method, finer meshes and sheets moved about 4,000 metals' tensors at 0 K by a median 0.3%, about one in 100 by over 10%, and the worst by 56%. Our own sum over the triangles stands in for the orbits where the usual sheets failed, where ρλ differs over tenfold between directions, or where the tensors at 0 and 295 K lie very far apart. In PBEsol, VASP with BoltzTraP2 repeated 131 cells of up to 8 atoms within a median 2.5% for equal paths and 5% for equal times, though a tenth were over about 20% off, and the worst 73%. The finer settings moved the mean transverse magnetoresistance at 100 T nm by a median 0.3% of itself and up to 20%, where it's over 0.001%. HSE06's k-mesh is twice as coarse as the others', and neither it nor the phonons' meshes were tested.", "lab_check": "Our Hall coefficients missed their lab check, which was fixed beforehand for equal paths. In 15 nonmagnetic compounds at room temperature, two of them silicides and none an aluminide, the main method's differed from the measured ones by a median 59%, with one sign wrong, and 5 of 14 elements' signs were wrong too. For equal times the compounds' differed by 57%, with no sign wrong. With the phonons' own scattering they differed by 39%, with no sign wrong, in the 14 that gave a value. Most of the measurements are of films or were read off figures, and three doubtful ones were left out. Other studies of three of our worst misses, which we looked for only afterwards, differ from those used by up to tenfold and lie nearer to ours, so these figures may overstate our errors up to twofold.", "series": ["Crystals in I4/mmm with 4+4+4 Be and 1 X in the primitive cell: Hall coefficients"], "with_the_phonons'_scattering": "Its phonons weren't calculated, so its stability is unchecked too.", "Hall_coefficient_at_295_K_for_assumed_scattering_1e-10_m3_C": {"r²SCAN": {"equal_mean_free_paths": {"field along a": 5.02, "field along c": -4.37, "mean": 1.89}, "equal_relaxation_times": {"field along a": 7.12, "field along c": -1.16, "mean": 4.36}}, "PBEsol": {"equal_mean_free_paths": {"field along a": 4.84, "field along c": -4.35, "mean": 1.77}, "equal_relaxation_times": {"field along a": 7.18, "field along c": -1.35, "mean": 4.33}}, "LAK": {"equal_mean_free_paths": {"field along a": 5.01, "field along c": -4.68, "mean": 1.78}, "equal_relaxation_times": {"field along a": 7.12, "field along c": -1.01, "mean": 4.41}}, "HSE06": {"equal_mean_free_paths": {"field along a": 5.27, "field along c": -5.02, "mean": 1.84}, "equal_relaxation_times": {"field along a": 7.95, "field along c": -0.564, "mean": 5.11}}}, "its_mean_for_equal_paths": {"sign": "All 4 methods with a value have it positive, though they share that assumption.", "range_across_methods_1e-10_m3_C": 0.12, "as_percent_of_their_mean_size": 6.6}, "from_that_mean": {"r²SCAN": {"sign": "as of holes", "Hall_density_1e22_per_cm3": 3.31, "Hall_density_per_atom": 0.265, "Hall_mobility_for_each_nm_of_path_cm2_V_s": 0.952}, "PBEsol": {"sign": "as of holes", "Hall_density_1e22_per_cm3": 3.52, "Hall_density_per_atom": 0.282, "Hall_mobility_for_each_nm_of_path_cm2_V_s": 0.905}, "LAK": {"sign": "as of holes", "Hall_density_1e22_per_cm3": 3.5, "Hall_density_per_atom": 0.28, "Hall_mobility_for_each_nm_of_path_cm2_V_s": 0.887}, "HSE06": {"sign": "as of holes", "Hall_density_1e22_per_cm3": 3.38, "Hall_density_per_atom": 0.271, "Hall_mobility_for_each_nm_of_path_cm2_V_s": 0.896}}, "by_band_in_r²SCAN_for_equal_paths": {"about": "The bands near the Fermi level, upwards in energy, but for those with next to no part. Two that a screw axis sticks together on a face of the zone count as one.", "bands": [{"percent_of_the_conductivity": 1.1, "part_of_the_mean_Hall_coefficient_1e-10_m3_C": 0.401}, {"percent_of_the_conductivity": 2.2, "part_of_the_mean_Hall_coefficient_1e-10_m3_C": 0.617}, {"percent_of_the_conductivity": 11.0, "part_of_the_mean_Hall_coefficient_1e-10_m3_C": 2.03}, {"percent_of_the_conductivity": 85.3, "part_of_the_mean_Hall_coefficient_1e-10_m3_C": -0.915}, {"percent_of_the_conductivity": 0.4, "part_of_the_mean_Hall_coefficient_1e-10_m3_C": -0.247}]}, "magnetoresistance": {"about": "The rise of the resistivity in a field, in % and to no finer than 0.001, for equal paths. It depends only on the field times the path. A mean is over fields and currents along x, y and z. These values have no lab check.", "transverse_mean": {"r²SCAN": {"100 T nm": 0.92, "1000 T nm": 25.0}, "PBEsol": {"100 T nm": 0.95, "1000 T nm": 26.0}, "LAK": {"100 T nm": 0.88, "1000 T nm": 25.0}, "HSE06": {"100 T nm": 0.79, "1000 T nm": 24.0}}, "longitudinal_mean": {"r²SCAN": {"100 T nm": 0.34, "1000 T nm": 4.7}, "PBEsol": {"100 T nm": 0.34, "1000 T nm": 4.8}, "LAK": {"100 T nm": 0.31, "1000 T nm": 4.2}, "HSE06": {"100 T nm": 0.22, "1000 T nm": 3.4}}, "in_r²SCAN_at_100_T_nm": {"field along x": {"current along x": 0.36, "current along y": 0.83, "current along z": 1.3}, "field along y": {"current along x": 0.83, "current along y": 0.36, "current along z": 1.3}, "field along z": {"current along x": 0.68, "current along y": 0.68, "current along z": 0.31}}}, "Fermi_surface": {"r²SCAN": {"rho_lambda_1e-16_ohm_m2": {"along a": 20.5, "along c": 18.5, "mean": 19.8}, "mean_speed_1e5_m_s": 5.92, "ballistic_conductance_1e15_S_m2": {"(001)": 0.374, "(100)": 0.362, "(110)": 0.356, "(101)": 0.387, "(111)": 0.393}}, "PBEsol": {"rho_lambda_1e-16_ohm_m2": {"along a": 20.4, "along c": 18.2, "mean": 19.6}, "mean_speed_1e5_m_s": 5.55, "ballistic_conductance_1e15_S_m2": {"(001)": 0.38, "(100)": 0.364, "(110)": 0.36, "(101)": 0.392, "(111)": 0.397}}, "LAK": {"rho_lambda_1e-16_ohm_m2": {"along a": 20.9, "along c": 18.6, "mean": 20.1}, "mean_speed_1e5_m_s": 6.02, "ballistic_conductance_1e15_S_m2": {"(001)": 0.37, "(100)": 0.357, "(110)": 0.35, "(101)": 0.383, "(111)": 0.387}}, "HSE06": {"rho_lambda_1e-16_ohm_m2": {"along a": 21.1, "along c": 19.6, "mean": 20.6}, "mean_speed_1e5_m_s": 6.83, "ballistic_conductance_1e15_S_m2": {"(001)": 0.355, "(100)": 0.356, "(110)": 0.344, "(101)": 0.37, "(111)": 0.374}}}, "at_0_K": {"Hall_coefficient_1e-10_m3_C": {"r²SCAN": {"equal_mean_free_paths": {"field along a": 4.73, "field along c": -5.08, "mean": 1.46}, "equal_relaxation_times": {"field along a": 7.05, "field along c": -1.25, "mean": 4.28}}}, "largest_change_of_a_component_with_finer_meshes_and_sheets_in_r²SCAN": {"equal_mean_free_paths": {"1e-10_m3_C": 0.003, "percent_of_the_largest_component": 0.1}, "equal_relaxation_times": {"1e-10_m3_C": 0.014, "percent_of_the_largest_component": 0.2}}}, "copper_calculated_likewise": {"Hall_coefficient_at_295_K_1e-10_m3_C": {"with_the_phonons'_scattering": {"r²SCAN": -0.399, "PBEsol": -0.389, "RPBE": -0.477}, "equal_mean_free_paths": {"r²SCAN": -0.357, "PBEsol": -0.358, "LAK": -0.35, "HSE06": -0.375}, "equal_relaxation_times": {"r²SCAN": -0.452, "PBEsol": -0.453, "LAK": -0.444, "HSE06": -0.472}}, "transverse_magnetoresistance_at_100_T_nm_percent": {"r²SCAN": 0.027, "PBEsol": 0.027, "LAK": 0.027, "HSE06": 0.028}}, "structure_in_r²SCAN": {"conventional_cell": {"lengths_A": [7.1437, 7.1437, 4.0765], "angles_deg": [90.0, 90.0, 90.0]}, "primitive_vectors_A": [[-3.5719, 3.5719, 2.0382], [3.5719, -3.5719, 2.0382], [3.5719, 3.5719, -2.0382]], "fractional_sites": [["Co", 0.0, 0.0, 0.0], ["Be", 0.5, 0.5, 0.5], ["Be", 0.0, 0.0, 0.5], ["Be", 0.5, 0.0, 0.0], ["Be", 0.0, 0.5, 0.0], ["Be", 0.0, 0.3449, 0.3449], ["Be", 0.0, 0.6551, 0.6551], ["Be", 0.3449, 0.0, 0.3449], ["Be", 0.6551, 0.0, 0.6551], ["Be", 0.5, 0.2875, 0.7875], ["Be", 0.5, 0.7125, 0.2125], ["Be", 0.2875, 0.5, 0.7875], ["Be", 0.7125, 0.5, 0.2125]]}, "run_times": ["r²SCAN relaxation of the crystal, with a search for lower electronic states, in our DFT code (13 atoms): 199 s on 32 vCPUs (AMD EPYC).", "r²SCAN Fermi sheets at 295 K, with their orbits in a magnetic field, in our DFT code (13 atoms): 246 s on 16 vCPUs (AMD EPYC).", "r²SCAN Fermi sheets at 0 K, with their orbits in a magnetic field, in our DFT code, 2 runs (13 atoms): 17 to 59 s each on 16 vCPUs (Intel Xeon).", "PBEsol Fermi sheets at 295 K, with their orbits in a magnetic field, in our DFT code (13 atoms): 95 s on 16 vCPUs (AMD EPYC).", "LAK Fermi sheets at 295 K, with their orbits in a magnetic field, in our DFT code (13 atoms): 119 s on 16 vCPUs (AMD EPYC).", "HSE06 Fermi sheets at 295 K, with their orbits in a magnetic field, in our DFT code (13 atoms): 146 s on 16 vCPUs (AMD EPYC)."]}